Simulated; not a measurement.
{"formula": "HfZr4Ru5", "space_group": "P4/mmm", "property": "orbital make-up of the electronic states", "method": {"name": "r²SCAN, with Löwdin's projections of the states", "program": "our DFT code", "known_error": "In our tests on 61 crystals, our DFT code and VASP agreed within 0.05 eV on a centre and 1 point on a share nine times in ten, but another choice of orbitals often changes a share by 10 to 60% of itself, and typically moves a centre by 0.1 eV, or by 0.3 for an early metal's d and 0.7 for a metal's p."}, "notes": ["Our DFT code projects the states on free atoms' orbitals, made orthogonal by Löwdin's method, and our own script averages over energy, so counts and shares are approximate.", "A shell's centre is the mean energy of the middle 80% of its filled states, over all its element's atoms, and its marks are the means around their 10% and 90% points. Its count includes its share of the bonds, so a formally empty shell has one too.", "Energies are from the Fermi level, and states are counted down to −12 eV, or −17 for Hf 5d and Zr 4d. A shell may have gaps between its marks, so its centre is a mean and needn't be a level. Weight in a distant band can pull a mark far out, and the centre too.", "Densities of states are of both spins, and are converged to about 5%, except beside narrow peaks and in dips. Those at the Fermi level are averaged over about 0.1 eV, so beside a steep edge they take in its tail.", "The rest of the states lies in shells that aren't named, such as most elements' outer s, or in no orbital, as between the atoms. Most metals' empty p shells aren't projected on, so their neighbours' counts and shares take in part of that weight.", "These states are calculated without spin–orbit coupling, which would split Hf 5d."], "values": {"filled_shells": {"Hf 5d": {"electrons_per_atom": 2.8, "centre_eV": -3.07, "lower_mark_eV": -4.7, "upper_mark_eV": -1.2}, "Zr 4d": {"electrons_per_atom": 2.9, "centre_eV": -2.99, "lower_mark_eV": -4.5, "upper_mark_eV": -1.1}, "Ru 4d": {"electrons_per_atom": 7.4, "centre_eV": -2.84, "lower_mark_eV": -4.3, "upper_mark_eV": -1.5}}, "states_at_the_fermi_level_per_eV_per_atom": 0.26, "mean_states_per_eV_per_atom_in_ranges_from_the_fermi_level": {"−1.5 to 0 eV": 0.46, "−0.3 to 0 eV": 0.23, "0 to 0.3 eV": 0.26, "0 to 1.5 eV": 0.94}, "shares_at_the_fermi_level_percent": {"Zr 4d": 40, "Ru 4d": 34, "Hf 5d": 8, "the rest": 19}, "states_at_the_fermi_level_per_eV_per_atom_of_its_element": {"Hf 5d": 0.19, "Zr 4d": 0.26, "Ru 4d": 0.17}}, "structure": {"cell": {"a": 3.252, "c": 16.275}, "sites": [["Hf", "1a", 0, 0, 0], ["Zr", "2g", 0, 0, 0.1994], ["Zr", "2g", 0, 0, 0.3998], ["Ru", "1d", 0.5, 0.5, 0.5], ["Ru", "2h", 0.5, 0.5, 0.0985], ["Ru", "2h", 0.5, 0.5, 0.2993]], "relaxed_in": "r²SCAN", "starting_structure": "a calculated one from the Open Quantum Materials Database"}, "ground_state": {"method": "r²SCAN", "program": "our DFT code", "energy_above_hull_meV_per_atom": 1, "magnetic_order": "none"}, "notes_on_the_results": {"notes": ["Within 1.5 eV of the Fermi level the density of states, per eV and atom and averaged over about 0.1 eV, is highest (1.50) at the upper end of that range. Within 1.5 eV of the Fermi level it is lowest (0.22) at −0.10 eV."]}, "run_times": {"this_property": ["Our DFT code, r²SCAN single point with density of states (10 atoms, 363 k-points, 1,600-point k-mesh for the density of states): 20 s on 16 vCPUs (AMD EPYC)."]}}